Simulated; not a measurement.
{"formula": "K3NaMg2F9", "space_group": "P-3m1", "property": "electric field gradients and quadrupole couplings", "method": {"name": "r²SCAN", "program": "dft", "known_error": "In our tests on 74 crystals, none a known magnet or with a U, 83 quadrupole couplings lay typically 10% from the measured ones, but small ones can be far off, and in four salts with nearly degenerate d orbitals Fe's Mössbauer splittings were mostly 1.6 to 3 times too large."}, "notes": ["The gradients are for atoms at rest. Vzz is the tensor's principal value of largest size. A coupling is the size of eQVzz/h, for the isotope's tabulated quadrupole moment Q (Stone, IAEA, INDC(NDS)-0833, 2021). A site's number counts its element's sites in the structure's order.", "The gradients are those of the magnetic state, whose order, uneven filling of the orbitals or slight distortion can give a site a gradient or an asymmetry that the structure's symmetry forbids. Where it makes a site's atoms differ, the largest is given. An NQR line leaves out the hyperfine field of that order, which would split it.", "The remaining notes are on the crystal's structure and ground state.", "r²SCAN can give a metal moments that are too large, or that the real one lacks, and can choose the wrong order."], "caution": "The crystal's structure or ground state is in some doubt; see the notes after the results.", "structure": {"cell": {"a": 5.735, "c": 7.192}, "sites": [["K", "1a", 0, 0, 0], ["K", "2d", "1/3", "2/3", 0.344], ["Na", "1b", 0, 0, 0.5], ["Mg", "2d", "1/3", "2/3", 0.8479], ["F", "3e", 0.5, 0, 0], ["F", "6i", 0.176, 0.824, 0.6838]], "relaxed_in": "r²SCAN", "starting_structure": "a calculated one from the Alexandria database"}, "values": {"sites": {"K1": {"Vzz_1e21_V_per_m2": -0.18, "asymmetry": 0.0, "isotope": "39K", "quadrupole_coupling_size_MHz": 0.267, "highest_NQR_line_MHz": 0.134}, "K2": {"Vzz_1e21_V_per_m2": 0.36, "asymmetry": 0.0, "isotope": "39K", "quadrupole_coupling_size_MHz": 0.526, "highest_NQR_line_MHz": 0.263}, "Na": {"Vzz_1e21_V_per_m2": -0.39, "asymmetry": 0.0, "Vzz_axis": "along c", "isotope": "23Na", "quadrupole_coupling_size_MHz": 0.969, "highest_NQR_line_MHz": 0.485}, "Mg": {"Vzz_1e21_V_per_m2": 0.0}, "F1": {"Vzz_1e21_V_per_m2": 3.32, "asymmetry": 0.22}, "F2": {"Vzz_1e21_V_per_m2": 2.82, "asymmetry": 0.56}}}, "ground_state": {"method": "r²SCAN", "program": "dft", "energy_above_hull_meV_per_atom": 43, "magnetic_order": "ferromagnetic", "kind_of_order_is_decided_in_this_method": false}, "notes_on_the_results": {"notes": ["At Mg, Vzz is under 0.005 in size, and is counted as zero.", "At K1, K2, F1 and F2, a coarser mesh of k-points may change the gradient by up to a quarter, or by 0.04 × 10²¹ V/m² where it is small.", "The remaining notes are on the crystal's structure and ground state.", "The magnetic order is undecided, since a rougher run with opposed spins, which are slight within the atomic spheres, ended near or below parallel spins and wasn't followed up.", "The ground state's Fermi level lies about 0.1 eV below a gap of about 8.0 eV, with 1 hole between them for every 15 atoms. The crystal's carriers and moments are those of holes in its anions' p bands. A functional without exact exchange spreads such holes too far, and so can a hybrid on the same symmetric structure. A real crystal would probably trap them, on single anions or in bonds between two, and not be a magnetic metal."]}, "run_times": {"this_property": ["r²SCAN single point with electric field gradients, 2 runs (15 atoms, spin-polarised): 37 s (525 k-points) and 47 s (972 k-points) on 16 vCPUs (Intel Xeon)."]}}